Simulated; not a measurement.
{"formula": "Sr2TaMoO6", "space_group": "I4/m", "property": "surface energy and band edges", "of": {"face": "(0 0 1)", "terminations": ["TaMoO4, with Sr2O2 at 2.04 Å beneath it as cut", "Sr2O2, with TaMoO4 at 2.04 Å beneath it as cut"]}, "method": {"name": "r²SCAN+U (U = 2.7 eV on Mo) on a slab, with HSE06 for the band edges that are marked so", "program": "dft", "known_error": "Magnets with a gap are untested, and on ten faces of other crystals ionisation energies were on average 0.8 eV too low in r²SCAN and 0.4 eV off in HSE06, and up to 1.7 and 1.1 too low. No slab in those tests had a U."}, "notes": ["The slab was started in the crystal's magnetic order, and no other was tried at the face.", "The band edges are the crystal's own, and leave out the face's states in the gap, which either side may hold.", "The moments are sizes, for each element's outermost atoms, however deep those lie. Each is within a sphere whose radius is about 0.4 of its atom's shortest bond, so a change in that bond at the face changes the value by that alone.", "The cut breaks 24.8 Sr–O (2.61 to 3.14 Å), 3.1 Mo–O (2.10 Å) and 3.1 Ta–O (1.98 Å) bonds per nm², for the two new faces together.", "The slab's two sides differ, so its energy and stress are their means, and any pair of numbers is in the order of the terminations.", "With a U, the d or f electrons at a face may have several states, and no other was sought.", "The slab is bare and stoichiometric. A learned potential (PET-OMat) chose its cut and starting positions, from which r²SCAN+U relaxed it, with its middle held. A reconstruction may have been missed.", "The values leave out spin–orbit coupling.", "The remaining notes are on the crystal's structure and ground state.", "The gap in r²SCAN+U may be too narrow, but a U on Mo or W can also open a gap in a crystal that is really a metal.", "r²SCAN+U can choose the wrong magnetic order, or give one to a crystal that really has none."], "caution": "Some of these results are doubtful; see the notes after them.", "values": {"mean_surface_energy_J_per_m2": 1.38, "ionisation_energy_eV": [3.92, 2.54], "electron_affinity_eV": [1.69, 0.32], "ionisation_energy_hse06_eV": [3.74, 2.29], "electron_affinity_hse06_eV": [1.73, 0.28], "filled_surface_states_above_valence_top_eV": 0.63, "empty_surface_states_below_conduction_bottom_eV": 0.39, "mean_tensile_surface_stress_averaged_over_directions_N_per_m": 1.1, "outer_atoms_move_out_from_slab_middle_A": [{"Ta": -0.19, "Mo": -0.04, "O": -0.08}, {"O": 0.03, "Sr": -0.15}], "moment_within_spheres_of_topmost_atoms_μB": [{"Mo": 1.58}, {"Mo": 1.64}], "their_moment_within_spheres_in_the_crystal_μB": [{"Mo": 1.66}, {"Mo": 1.66}]}, "structure": {"cell": {"a": 5.674, "c": 8.161}, "sites": [["Sr", "4d", 0, 0.5, 0.25], ["Ta", "2a", 0, 0, 0], ["Mo", "2b", 0, 0, 0.5], ["O", "4e", 0, 0, 0.2428], ["O", "8h", 0.194, 0.2902, 0]], "relaxed_in": "r²SCAN+U (U = 2.7 eV on Mo)", "starting_structure": "a calculated one, made by putting other elements into a structure from the Materials Project or the Crystallography Open Database and relaxing it with the learned potential PET-OMat", "slab": {"atoms": 60, "thickness_A": 24.5, "surface_cell": {"a": 5.67, "b": 5.67, "gamma": 90.0}}}, "ground_state": {"method": "r²SCAN+U", "program": "dft", "energy_above_hull_meV_per_atom": 0, "magnetic_order": "antiferromagnetic"}, "notes_on_the_results": {"notes": ["The lowest of the face's empty states lies only 0.70 eV under the lower of the two vacuum levels. If it's on that side, it may reach well outside the face.", "The remaining notes are on the crystal's structure and ground state.", "The lowest calculated mixture of competing phases rests on the fitted energy of Mo, with which that metal's compounds are usually off by 0.1 eV for each of its atoms, and seldom by over 0.3. Alloys and other metal-rich compounds of Mo are left out in r²SCAN+U, and one of them might lower the mixture."]}, "run_times": {"this_property": ["The learned potential PET-OMat, first guess at the structure, which DFT may not use (20 atoms): 16 s on 4 vCPUs (AMD EPYC).", "The learned potential PET-OMat, screening and relaxations of candidate slabs, 4 runs: from 1.7 min (at most 96 atoms, 1 face) to 10 min (at most 200 atoms, 7 faces) on 16 vCPUs (AMD EPYC), summing to 20 min.", "r²SCAN+U single point, 16 runs (spin-polarised): from 40 s (40 atoms, 9 k-points, cell with vacuum) to 33 min (100 atoms, 60 k-points, cell with vacuum) on 16 vCPUs (Intel Xeon), summing to 97 min.", "r²SCAN+U single point, 3 runs (20 atoms, spin-polarised): from 17 s (48 k-points) to 31 s (72 k-points) on 4 vCPUs (Intel Xeon), summing to 69 s.", "r²SCAN+U relaxation in a fixed cell, 6 runs (spin-polarised, cell with vacuum): from 49 s (40 atoms, 9 k-points, 6 steps) to 4.8 min (100 atoms, 6 k-points, 10 steps) on 16 vCPUs (Intel Xeon), summing to 13 min.", "r²SCAN+U single point with band energies, 3 runs (spin-polarised, cell with vacuum): from 2.5 min (60 atoms, 16 k-points, bands at 20 k-points) to 11 min (100 atoms, 12 k-points, bands at 22 k-points) on 16 vCPUs (Intel Xeon), summing to 20 min.", "r²SCAN+U single point with band energies (20 atoms, 32 k-points, bands at 1 k-point, spin-polarised): 20 s on 4 vCPUs (Intel Xeon).", "HSE06 single point with band energies (20 atoms, 32 k-points, bands at 1 k-point, spin-polarised): 37 s on 16 vCPUs (AMD EPYC).", "PBEsol+U single point (20 atoms, 18 k-points, spin-polarised): 8 s on 4 vCPUs (AMD EPYC).", "HSE06 single point (20 atoms, 32 k-points, spin-polarised): 1.8 min on 16 vCPUs (AMD EPYC).", "HSE06 single point, 3 runs (spin-polarised, cell with vacuum): from 3.0 min (40 atoms, 9 k-points) to 11 min (60 atoms, 6 k-points) on 16 vCPUs (Intel Xeon), summing to 17 min.", "Together these used 45 vCPU-hours.", "These runs were for 5 cuts of its faces together."]}}